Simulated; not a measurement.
{"formula": "ZnAl2O4", "space_group": "Fd-3m", "property": "point defect", "of": {"defect": "interstitial Zn"}, "method": {"name": "r²SCAN supercell at one k-point, searched from several starting structures in PBEsol, corrected for its size, and set against HSE06's band edges, with the energies of the states that are stable or nearly so from a larger supercell of 182 atoms", "program": "VASP 6.6.1, with our DFT code for the band edges and the permittivity, and pydefect 0.10.1 for the correction", "known_error": "This sort of defect wasn't checked systematically, but donors' levels deeper than 0.1 eV were 0.4 eV from measured ones on average, and anion vacancies' 0.6 eV; formation energies were 0.5 eV off for Schottky and Frenkel pairs, nearly all in halides, and a like calculation of neutral oxygen vacancies was 0.8 eV off; those tests had no larger supercell."}, "notes": ["Charges from +2 to 0 were calculated, in a supercell of 84 atoms whose images lie 9.9 Å apart. There, at one mean-value k-point, away from Γ, VASP relaxed nine defect structures with PBEsol, and then, with r²SCAN, the best at each charge that the defect held. A relaxation stops, often at its first step in the second functional, once it is predicted to gain under 4 meV more in the first or 8 meV in the second, and that gain is counted. One that runs out of steps may have up to 50 meV left. The size correction (after Kumagai and Oba) uses a static permittivity of 8.6.", "Only its likeliest places were calculated, so a lower one may have been missed. Only the nearest neighbours are listed, so longer bonds may be left out. HSE06 often makes so wide a gap too narrow, by a few tenths of an eV or, in the widest, by over 2 eV, so levels may lie further from one edge or both than is given, and one just inside the true gap may be missed. The edges' error also passes into the formation energies of charged states, and of those with a shallow or localised carrier.", "The remaining notes are on the crystal's structure and ground state.", "The gap in r²SCAN is typically 20 to 30% too narrow, by our tests."], "caution": "Some of these results are doubtful; see the notes after them.", "values": {"host_band_gap_eV": 5.99, "stable_charges": [2, 1], "further_charges_may_be_stable": true, "transition_levels": [{"charges": "+2/+1", "above_valence_band_eV": null, "below_conduction_band_eV": null}], "formation_energy_with_fermi_level_at_valence_band_top_eV": {"+2": -2.43, "+1": null}, "formation_energy_with_fermi_level_in_mid_gap_eV": 3.56, "growth_for_these_energies": {"favours_the_defect": "most", "chemical_potentials_from_elements_at_0_K_eV": {"Zn": 0.0}, "in_equilibrium_with": ["elemental Zn"]}, "opposite_growth": {"chemical_potentials_from_elements_at_0_K_eV": {"Zn": -2.63}, "in_equilibrium_with": ["O₂ gas at 1000 K and 1 bar", "solid Al₂O₃ from the Materials Project"], "adds_to_formation_energy_eV": 2.63}, "unpaired_electrons": {"+2": 0, "+1": 1}}, "structure": {"origin_choice": 2, "cell": {"a": 8.079}, "sites": [["Zn", "8a", 0.125, 0.125, 0.125], ["Al", "16d", 0.5, 0.5, 0.5], ["O", "32e", 0.2641, 0.2641, 0.2641]], "relaxed_in": "r²SCAN", "starting_structure": "a measured one from the Crystallography Open Database"}, "ground_state": {"method": "r²SCAN", "program": "our DFT code", "energy_above_hull_meV_per_atom": 0, "magnetic_order": "none"}, "notes_on_the_results": {"notes": ["Aligned by the mean electrostatic potential, HSE06's valence-band top lies 0.95 eV below r²SCAN's, and its conduction-band bottom 0.25 eV above r²SCAN's, whose gap is 4.79 eV with the supercell's settings. Unless it is said below, a deep level stays put while those edges move, so its depth changes by that edge's shift.", "With r²SCAN, VASP also relaxed the states that are stable or nearly so in a larger supercell, of 182 atoms whose images lie 12.8 Å apart, and corrected them likewise. That changed their energies by +0.11 eV at +2, −0.02 eV at +1 with the electron trapped and −0.15 eV at 0. The results include those changes, while the structures, the relaxation that follows a capture and any other state's energy are the first cell's. Counting from the valence-band top, the first cell alone gave (+2/+1) at 4.74 eV; (+1/0) not settled. Not all of that is settled. A still larger cell might move (+2/+1) and the formation energy by up to as much again, either way.", "It isn't known whether the defect can turn negative.", "At a charge of +2, it has 5 O at 1.86 to 2.26 Å, and one Zn atom has moved 1.3 Å away from it. At a charge of +1 the defect has the localised electron. 34% of its orbital is on one Zn, with 11% on another Zn and 36% in all on five O nearby. The first Zn's 5 bonds to O, of 1.86 to 2.26 Å, lengthen by between 0.00 and 0.13 Å.", "At a charge of 0 it or the atoms near it can rearrange, but the best such structure that was found misses being stable by 0.07 eV where it comes nearest: it has 3 O at 1.90 to 2.27 Å and 2 Zn at 2.16 to 2.21 Å.", "The following capture's numbers are only for information, and aren't settled, since the energy of one of its two charges isn't. At a charge of +1 the defect can capture a hole from the valence-band top, which frees 4.62 eV. The atoms then move, by 1.8 amu^½ Å in mass-weighted distance, and give 1.36 eV to phonons, so the emission peaks at 3.26 eV. Of that relaxation, 0.45 eV is the correction for the cell's size, mostly for the ions' polarisation beyond it. The motion and its forces are only those within the cell. By the forces that set off that motion, the phonons' mean energy is 76 meV, and so the Huang–Rhys factor is 18. That makes the band 0.76 eV wide at half its height in the cold, and 0.80 eV at 300 K. The two states' parabolas cross 2.0 eV up, which is the classical barrier to capture without light. Any error in HSE06's gap passes into these energies.", "These further numbers aren't settled. By r²SCAN's own states, at +2, +1 and 0, without the trapped one, the metastable (+1/0) lies 0.69 eV below the conduction-band bottom, and (+2/0) lies 0.68 eV below the conduction-band bottom.", "At a charge of +1 the electron is loosely trapped. In our tests such ones came out up to 1.1 eV deeper than in HSE06, so that charge's energy and levels aren't settled. Whether a charge more negative than +1 is stable isn't known, since that turns on an energy that this method can't give.", "These numbers aren't settled, and are only for information. With the Fermi level at the valence-band top, the formation energy came out at 2.19 eV at a charge of +1 and 8.10 eV or less at 0. A bound isn't a run's energy, but that of the next charge with a weakly bound carrier added. A localised carrier's energy is from an orbital of the distorted cell without it, and moves with its band edge from r²SCAN to HSE06. Counted from the valence-band top, the runs put the level (+2/+1) at 4.62 eV.", "O₂ is taken as no richer than at 1000 K and 1 bar, and all else is at 0 K. With the Fermi level less than 1.21 eV above the valence-band top its energy is below zero, so it would form until it had pushed the Fermi level back."]}, "run_times": {"this_property": ["Our DFT code, r²SCAN single point (14 atoms, 4×4×4 k-mesh): 7 s on 4 vCPUs (Intel Xeon Platinum 8488C).", "Our DFT code, HSE06 single point (14 atoms, 4×4×4 k-mesh): 12 s on 16 vCPUs (AMD EPYC).", "Our DFT code, r²SCAN single point with band energies (14 atoms, 5×5×5 k-mesh, bands at 4 k-points): 7 s on 4 vCPUs (AMD EPYC).", "Our DFT code, r²SCAN DFPT Γ-point phonons, permittivity and Born charges with their ground state (14 atoms, 4×4×4 k-mesh, further k-points of its own for the field's response): 27 s on 4 vCPUs (Intel Xeon 6975P-C).", "pydefect, finite-size charge corrections, 16 runs: 2 to 4 s each on 4 vCPUs, summing to 47 s.", "Its runs, timed or not, include those on the perfect crystal, and any on an element, but not those behind its hull of competing phases."]}}